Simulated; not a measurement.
{"series": "The ions of MMe2(OMe)2, in the gas", "what_changes": "the central atom, M", "about": "These values are gathered from the members' own records, and the series may have further members that aren't given here. A pair of members is compared in the methods that have both. The methods disagree on it if two put it in opposite orders, each by more than any stated margin, and it's otherwise too close to tell if one is within that margin. Signs are counted likewise. A percentage is null where the mean size is within the margin. Agreement between methods doesn't show that they're right.", "quantities": [{"quantity": "the vertical ionisation energy, in eV", "methods_and_checks": ["Single points in PySCF, in a triple-zeta basis with diffuse functions (quadruple zeta for CCSD(T)), on ωB97X-D3(BJ) structures, with a shared spin–orbit shift and, unless the value is vertical, zero-point energy. A member may never have been made. The check that follows covers only the members that are marked as within it. On 58 measured vertical ionisation energies of main-group molecules (all closed-shell, and mostly halides, hydrides and organics), ωB97M-V is off by a mean of 0.14 eV (1.3%), which passes the limit of 3% that was set beforehand, as do its trends."], "members": [{"member": "SiMe2(OMe)2", "ωB97M-V": 10.06, "PBE0-D3(BJ)": 9.65, "r²SCAN-D4": 9.31, "B2GP-PLYP-D3(BJ)": 9.98, "CCSD(T)": 10.29}, {"member": "GeMe2(OMe)2", "ωB97M-V": 9.82, "PBE0-D3(BJ)": 9.39, "r²SCAN-D4": 9.05, "B2GP-PLYP-D3(BJ)": 9.82, "CCSD(T)": 9.98}, {"member": "SnMe2(OMe)2", "ωB97M-V": 9.53, "PBE0-D3(BJ)": 9.1, "r²SCAN-D4": 8.77, "B2GP-PLYP-D3(BJ)": 9.62, "CCSD(T)": 9.68}], "agreement": {"margin": 0.05, "all methods": {"on_each_member's_sign": {"agree": 3, "disagree": 0}, "on_each_pair's_order": {"agree": 3, "disagree": 0}}, "PBE0-D3(BJ) against ωB97M-V": {"on_each_member's_sign": {"agree": 3, "disagree": 0}, "on_each_pair's_order": {"agree": 3, "disagree": 0}, "mean_difference": -0.423, "mean_absolute_difference_as_percent_of_the_mean_size": 4.3, "mean_absolute_difference_in_changes_between_members_as_percent_of_their_mean_size": 3.8}, "r²SCAN-D4 against ωB97M-V": {"on_each_member's_sign": {"agree": 3, "disagree": 0}, "on_each_pair's_order": {"agree": 3, "disagree": 0}, "mean_difference": -0.76, "mean_absolute_difference_as_percent_of_the_mean_size": 7.8, "mean_absolute_difference_in_changes_between_members_as_percent_of_their_mean_size": 3.8}, "B2GP-PLYP-D3(BJ) against ωB97M-V": {"on_each_member's_sign": {"agree": 3, "disagree": 0}, "on_each_pair's_order": {"agree": 3, "disagree": 0}, "mean_difference": 0.00333, "mean_absolute_difference_as_percent_of_the_mean_size": 0.6, "mean_absolute_difference_in_changes_between_members_as_percent_of_their_mean_size": 32.1}, "CCSD(T) against ωB97M-V": {"on_each_member's_sign": {"agree": 3, "disagree": 0}, "on_each_pair's_order": {"agree": 3, "disagree": 0}, "mean_difference": 0.18, "mean_absolute_difference_as_percent_of_the_mean_size": 1.8, "mean_absolute_difference_in_changes_between_members_as_percent_of_their_mean_size": 15.1}}}, {"quantity": "the adiabatic ionisation energy, in eV", "methods_and_checks": ["Single points in PySCF, in a triple-zeta basis with diffuse functions (quadruple zeta for CCSD(T)), on ωB97X-D3(BJ) structures, with a shared spin–orbit shift and, unless the value is vertical, zero-point energy. A member may never have been made. Each ion has the lowest form that any start reached. Other isomers weren't searched for, and may lie lower. The check that follows covers only the members that are marked as within it. On 34 measured adiabatic ionisation energies of main-group molecules (mostly small hydrides, halides and alkyls, and none of Ga, In, Sn or Zn), ωB97M-V is off by a mean of 0.16 eV (1.6%), which passes the limit of 3% that was set beforehand, as do its trends."], "members": [{"member": "SiMe2(OMe)2", "ωB97M-V": 9.27, "PBE0-D3(BJ)": 9.08, "r²SCAN-D4": 8.91, "B2GP-PLYP-D3(BJ)": 9.21, "CCSD(T)": 9.35}, {"member": "GeMe2(OMe)2", "ωB97M-V": 9.01, "PBE0-D3(BJ)": 8.85, "r²SCAN-D4": 8.77, "B2GP-PLYP-D3(BJ)": 9.11, "CCSD(T)": 9.22}, {"member": "SnMe2(OMe)2", "ωB97M-V": 8.7, "PBE0-D3(BJ)": 8.54, "r²SCAN-D4": 8.47, "B2GP-PLYP-D3(BJ)": 8.77, "CCSD(T)": 8.88}], "agreement": {"margin": 0.05, "all methods": {"on_each_member's_sign": {"agree": 3, "disagree": 0}, "on_each_pair's_order": {"agree": 3, "disagree": 0}}, "PBE0-D3(BJ) against ωB97M-V": {"on_each_member's_sign": {"agree": 3, "disagree": 0}, "on_each_pair's_order": {"agree": 3, "disagree": 0}, "mean_difference": -0.17, "mean_absolute_difference_as_percent_of_the_mean_size": 1.9, "mean_absolute_difference_in_changes_between_members_as_percent_of_their_mean_size": 5.3}, "r²SCAN-D4 against ωB97M-V": {"on_each_member's_sign": {"agree": 3, "disagree": 0}, "on_each_pair's_order": {"agree": 3, "disagree": 0}, "mean_difference": -0.277, "mean_absolute_difference_as_percent_of_the_mean_size": 3.1, "mean_absolute_difference_in_changes_between_members_as_percent_of_their_mean_size": 22.8}, "B2GP-PLYP-D3(BJ) against ωB97M-V": {"on_each_member's_sign": {"agree": 3, "disagree": 0}, "on_each_pair's_order": {"agree": 3, "disagree": 0}, "mean_difference": 0.0367, "mean_absolute_difference_as_percent_of_the_mean_size": 0.9, "mean_absolute_difference_in_changes_between_members_as_percent_of_their_mean_size": 28.1}, "CCSD(T) against ωB97M-V": {"on_each_member's_sign": {"agree": 3, "disagree": 0}, "on_each_pair's_order": {"agree": 3, "disagree": 0}, "mean_difference": 0.157, "mean_absolute_difference_as_percent_of_the_mean_size": 1.7, "mean_absolute_difference_in_changes_between_members_as_percent_of_their_mean_size": 22.8}}}, {"quantity": "the peak of the total cross section for ionisation by electrons, in Å²", "methods_and_checks": ["The binary-encounter-Bethe (BEB) model, on PySCF's Hartree–Fock orbitals with its threshold moved to DFT's ionisation energy, or on G₀W₀'s levels from ωB97X-D3(BJ). Both have core potentials beyond Ne. On 13 measured peak cross sections of main-group molecules (etchants, CO2 and halides of Si, Ga, Ge and Sn), BEB on Hartree–Fock's levels is off by a mean of 1.54 Å² (20.6%), and it misses the limits that were set beforehand (20% in values, 50% in their differences, and 85% of those with the right sign). On those 13, BEB on G₀W₀'s levels is off by 22.7%, and misses the limits too. On 7 more (alcohols, oxides of nitrogen and C2H2), which are too few to judge, the two are off by 12.5% and 20.6%, or 16.1% and 19.5% with a rough value for SiMe4."], "members": [{"member": "SiMe2(OMe)2", "BEB on Hartree–Fock's levels": 16.8, "BEB on G₀W₀'s levels": 18.8}, {"member": "GeMe2(OMe)2", "BEB on Hartree–Fock's levels": 17.1, "BEB on G₀W₀'s levels": 19.3}, {"member": "SnMe2(OMe)2", "BEB on Hartree–Fock's levels": 17.8, "BEB on G₀W₀'s levels": 20.0}], "agreement": {"BEB on G₀W₀'s levels against BEB on Hartree–Fock's levels": {"on_each_member's_sign": {"agree": 3, "disagree": 0}, "on_each_pair's_order": {"agree": 3, "disagree": 0}, "mean_difference": 2.13, "mean_absolute_difference_as_percent_of_the_mean_size": 12.4, "mean_absolute_difference_in_changes_between_members_as_percent_of_their_mean_size": 20.0}}}, {"quantity": "the mean static electronic polarisability, in Å³", "methods_and_checks": ["ωB97M-V without its VV10 term, in PySCF, with all electrons in x2c-TZVPPall and diffuse functions. The polarisability is the electronic part alone, from the dipole in small static fields. The check that follows covers only the members that are marked as within it. On 16 measured polarisabilities (of hydrides, halides, three metallocenes and OsO4), ωB97M-V is off by a mean of 0.31 Å³ (3.6%), which passes the limit of 6% that was set beforehand, as do its trends."], "members": [{"member": "SiMe2(OMe)2", "ωB97M-V": 12.3}, {"member": "GeMe2(OMe)2", "ωB97M-V": 13.1}, {"member": "SnMe2(OMe)2", "ωB97M-V": 14.4}]}]}